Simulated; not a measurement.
{"material": "amorphous SiO₂/largely crystalline HfO₂ with an oxide layer of 50% Ra and 50% Th", "family": "dipole layers between amorphous silica and largely crystalline hafnia", "design": {"dopant": "Ra", "codopant": "Th", "share": 50}, "added_cations_1e14_per_cm2": {"Ra": 3.63, "Th": 3.63}, "method": "Learned potentials made this structure. NEP89 quenched the two films, and PET-MAD relaxed them, and then, with every mass set to 25 u, melted the middle of the stack at 5000 K, held it at 3200 K for 4.5 ps, cooled it to 1400 K in 9 ps and then to 100 K, and relaxed it. r²SCAN at 500 eV (PAW, Γ point, dipole correction) then relaxed it for up to 12 steps, towards 0.12 eV/Å. Atoms tagged 0 stayed where the potentials put them, and those tagged 2 moved as one body. The undoped stacks' and crystalline oxides' values were calculated beforehand in the DFT code, with the same PAW files. A threshold shift is the vacuum step of a blank, which is the same stack with a layer of HfO₂, less this stack's.", "check_against_measurements": "This method missed its check: for six elements, differences between mean shifts were 0.32 V off, where 0.25 was allowed and predicting no change gives 0.44. That supports a large change's direction, and not its size. The other quantities are unchecked. No measured shift was compared for Ra. No measured shift was compared for Th.", "limits": "There is no silicon channel, gate metal or fixed charge, and the layer was put at the interface by hand. The potentials have no explicit long-range electrostatics. PET-MAD's energies favour large dipoles more than r²SCAN's do, so it probably exaggerates differences between layers. The slab's free faces can set its gap. The melt's height is fixed by an assumed volume for each oxide, which the added thickness mostly repeats.", "note": "This is one small glass. Its step scatters from glass to glass by 0.6 to 1.2 V, depending on the layer, so only the mean of many is a prediction. A state's shares are as the DFT code divides it among the atoms, and another division would give other shares.", "zero_of_the_shifts": "The blank only adds HfO₂ to HfO₂, which should shift nothing, yet its vacuum step lies 0.26 ± 0.05 V from that of the stack with no layer, for an unknown cause. So the zero of these shifts is unsure by about that much, and those from the blank were mostly more negative than the measured ones.", "threshold_shift_of_all_cells_V": {"mean": -0.759, "standard_error": 0.076, "cells": 128, "mean_from_the_stack_with_no_layer": -0.494}, "r2SCAN": {"vacuum_step_hafnia_less_silica_eV": -0.606, "slab_gap_eV": 4.086, "highest_filled_state_shares": {"O": 0.93, "Si": 0.0, "Hf": 0.03, "Th": 0.0, "Ra": 0.03}, "lowest_empty_state_shares": {"O": 0.49, "Si": 0.0, "Hf": 0.48, "Th": 0.02, "Ra": 0.01}, "threshold_shift_V": -1.321, "largest_force_left_eV_per_angstrom": 0.054, "dopants": {"Ra": {"effective_coordination_number": 7.15, "oxygen_bond_angstrom": 2.854, "share_of_its_oxygens_on_Si": 0.41, "share_of_its_oxygens_on_Hf": 0.69}, "Th": {"effective_coordination_number": 5.41, "oxygen_bond_angstrom": 2.327, "share_of_its_oxygens_on_Si": 0.63, "share_of_its_oxygens_on_Hf": 0.37}}, "Si_O_Si_bridges": 40, "oxygens_on_one_Si": 16, "O_O_bonds": 0}, "structure_from_the_learned_potentials": {"cell_angstrom": [10.5, 10.5, 30.0], "elements": "O O O O Si O O Si Si Si O O Si O O O O Si Si O O O O O Si Si O Si O O O O O Si Si Si O Si Si Si Si O O O O O O Si O O O O O O O O O O Si Si Si O O Si O O Si O O O Si O O O O O Hf O O Hf O O O O Hf O O O O O O O Hf O Hf O Hf O O Hf O O Hf Hf Hf Hf O Hf Hf O O Hf O O Hf O O O O O O Hf Hf O Hf O O O O O Hf Hf Hf O O Hf O Hf O O Hf O O O O O O O Th Ra O O O O O Ra Ra O Ra O O Th Th Th", "tags": "10110100000110001001000101100101011111111000110110010101111011101001000121111222212212211111221112221112111221121212212121112112121222221221122211111111111111111111", "positions_angstrom": [[2.176, 6.537, 10.388], [8.428, 9.501, 7.415], [1.033, 2.785, 9.716], [4.543, 7.023, 18.224], [6.46, 1.243, 5.939], [7.457, 4.628, 13.938], [7.334, 5.438, 5.656], [0.918, 10.482, 6.453], [5.293, 10.36, 8.184], [8.407, 6.592, 6.114], [3.147, 2.494, 6.022], [6.308, 6.42, 12.482], [6.77, 9.863, 10.552], [2.041, 4.934, 5.992], [6.105, 4.55, 7.906], [6.341, 0.931, 7.531], [5.39, 10.338, 9.802], [0.314, 2.493, 8.266], [7.405, 8.448, 8.111], [1.998, 9.854, 10.172], [0.814, 1.424, 7.175], [8.409, 8.034, 5.284], [5.873, 8.886, 7.722], [4.549, 5.307, 10.044], [0.693, 5.272, 6.86], [5.567, 7.841, 12.296], [4.909, 8.133, 13.722], [3.574, 0.929, 6.067], [9.287, 2.164, 8.659], [5.276, 2.862, 9.886], [3.861, 0.274, 7.543], [3.58, 8.188, 15.821], [2.281, 0.068, 5.555], [0.698, 9.427, 9.309], [3.638, 6.278, 10.982], [7.644, 7.702, 17.195], [6.5, 9.158, 11.984], [0.777, 6.458, 9.619], [9.103, 1.316, 10.041], [6.021, 5.062, 13.339], [4.197, 9.187, 14.708], [7.872, 6.982, 7.606], [10.147, 10.115, 5.504], [5.003, 0.852, 5.269], [7.722, 0.692, 10.663], [0.114, 7.946, 9.719], [0.218, 3.897, 7.524], [0.699, 3.077, 13.571], [7.675, 1.198, 16.837], [9.927, 5.966, 6.089], [1.153, 6.205, 8.087], [5.637, 3.792, 12.365], [7.592, 0.254, 5.278], [8.148, 6.8, 18.527], [3.555, 4.084, 8.033], [1.104, 1.526, 13.229], [4.472, 7.71, 11.103], [5.095, 1.256, 12.152], [0.1, 3.693, 10.764], [6.264, 4.364, 6.274], [4.803, 2.705, 11.466], [10.096, 0.047, 9.857], [10.352, 5.189, 10.14], [4.898, 4.13, 8.946], [9.387, 2.567, 11.1], [6.743, 2.852, 5.824], [3.355, 4.049, 6.407], [0.666, 3.988, 12.215], [0.94, 9.397, 7.657], [4.732, 4.597, 5.718], [8.635, 9.6, 5.806], [7.51, 8.695, 9.704], [4.662, 9.568, 22.916], [6.759, 6.826, 16.181], [1.099, 2.5, 17.034], [7.505, 4.307, 16.787], [1.608, 4.085, 17.944], [7.431, 0.821, 24.676], [2.133, 9.566, 22.71], [0.891, 2.568, 24.298], [7.43, 7.824, 24.687], [3.023, 4.798, 16.606], [7.43, 4.317, 24.682], [4.987, 4.322, 24.724], [5.864, 0.317, 17.198], [4.987, 7.816, 24.727], [4.666, 2.57, 22.911], [6.326, 6.758, 20.436], [3.835, 0.959, 20.905], [5.666, 4.22, 19.04], [10.44, 6.509, 20.024], [2.279, 10.425, 17.349], [6.136, 2.568, 24.304], [9.909, 9.567, 22.919], [10.326, 7.215, 18.1], [9.807, 3.175, 14.412], [2.6, 0.561, 19.277], [4.989, 0.82, 24.727], [7.382, 6.077, 22.726], [6.134, 9.568, 24.308], [8.835, 8.056, 21.148], [3.543, 7.531, 21.067], [9.857, 2.534, 20.538], [0.885, 6.068, 24.3], [1.489, 5.555, 20.765], [3.042, 8.482, 17.811], [0.777, 1.006, 20.036], [3.548, 7.818, 23.195], [6.13, 6.069, 24.308], [8.831, 4.337, 21.059], [3.199, 2.576, 18.855], [8.795, 7.82, 23.209], [0.906, 3.812, 20.021], [7.38, 9.57, 22.722], [7.215, 2.791, 18.035], [4.664, 6.07, 22.908], [10.243, 4.322, 24.729], [2.477, 5.778, 19.143], [2.184, 7.821, 24.674], [1.862, 9.163, 19.647], [9.911, 6.072, 22.914], [8.22, 6.255, 20.542], [4.616, 2.734, 20.192], [0.028, 5.265, 17.341], [3.55, 4.319, 23.192], [3.117, 10.039, 13.848], [4.943, 5.13, 14.566], [2.137, 2.571, 22.71], [3.696, 4.431, 21.046], [2.184, 4.315, 24.667], [4.492, 6.179, 20.103], [3.552, 0.818, 23.193], [8.798, 4.32, 23.207], [10.244, 0.82, 24.727], [9.913, 2.572, 22.915], [0.889, 9.566, 24.3], [9.783, 9.135, 18.844], [8.801, 0.82, 23.204], [2.184, 0.816, 24.664], [6.104, 1.564, 19.276], [10.474, 9.635, 20.577], [2.134, 6.075, 22.714], [10.242, 7.816, 24.731], [7.386, 2.574, 22.721], [9.122, 7.701, 16.45], [5.244, 10.253, 15.381], [1.391, 7.709, 17.096], [9.061, 0.675, 21.08], [9.125, 5.306, 15.379], [7.406, 1.907, 13.738], [4.438, 10.014, 18.438], [7.013, 9.127, 17.579], [0.357, 6.198, 14.412], [3.395, 5.813, 12.504], [3.194, 2.707, 11.526], [10.185, 0.352, 16.724], [3.205, 1.924, 15.54], [1.9, 3.808, 14.375], [6.328, 9.55, 20.426], [9.008, 2.568, 18.826], [5.435, 2.346, 16.79], [2.496, 5.958, 14.532], [5.325, 5.228, 16.869], [2.719, 0.586, 11.874]]}, "structure_after_r2SCAN": {"cell_angstrom": [10.5, 10.5, 30.0], "elements": "O O O O Si O O Si Si Si O O Si O O O O Si Si O O O O O Si Si O Si O O O O O Si Si Si O Si Si Si Si O O O O O O Si O O O O O O O O O O Si Si Si O O Si O O Si O O O Si O O O O O Hf O O Hf O O O O Hf O O O O O O O Hf O Hf O Hf O O Hf O O Hf Hf Hf Hf O Hf Hf O O Hf O O Hf O O O O O O Hf Hf O Hf O O O O O Hf Hf Hf O O Hf O Hf O O Hf O O O O O O O Th Ra O O O O O Ra Ra O Ra O O Th Th Th", "tags": "10110100000110001001000101100101011111111000110110010101111011101001000121111222212212211111221112221112111221121212212121112112121222221221122211111111111111111111", "positions_angstrom": [[2.342, 6.553, 10.38], [8.428, 9.501, 7.415], [1.14, 2.743, 9.645], [5.418, 6.607, 18.156], [6.46, 1.243, 5.939], [7.989, 4.535, 13.712], [7.334, 5.438, 5.656], [0.918, 10.482, 6.453], [5.293, 10.36, 8.184], [8.407, 6.592, 6.114], [3.147, 2.494, 6.022], [6.67, 6.259, 12.2], [6.829, 9.905, 10.562], [2.041, 4.934, 5.992], [6.105, 4.55, 7.906], [6.341, 0.931, 7.531], [5.405, 10.326, 9.81], [0.314, 2.493, 8.266], [7.405, 8.448, 8.111], [2.126, 9.808, 10.142], [0.814, 1.424, 7.175], [8.409, 8.034, 5.284], [5.873, 8.886, 7.722], [4.632, 5.298, 10.041], [0.693, 5.272, 6.86], [5.904, 7.684, 12.216], [5.498, 7.822, 13.75], [3.574, 0.929, 6.067], [9.287, 2.164, 8.659], [5.376, 2.838, 9.806], [3.861, 0.274, 7.543], [4.348, 7.943, 15.87], [2.281, 0.068, 5.555], [0.791, 9.408, 9.326], [3.776, 6.253, 11.034], [8.455, 7.38, 17.159], [6.679, 9.108, 11.958], [0.912, 6.43, 9.664], [9.205, 1.302, 10.043], [6.523, 4.937, 13.171], [4.86, 8.94, 14.717], [7.872, 6.982, 7.606], [10.147, 10.115, 5.504], [5.003, 0.852, 5.269], [7.812, 0.7, 10.618], [0.237, 7.918, 9.771], [0.218, 3.897, 7.524], [1.25, 2.84, 13.565], [8.471, 0.836, 16.709], [9.927, 5.966, 6.089], [1.153, 6.205, 8.087], [6.0, 3.668, 12.266], [7.592, 0.254, 5.278], [9.017, 6.461, 18.455], [3.555, 4.084, 8.033], [1.67, 1.281, 13.27], [4.651, 7.669, 11.166], [5.518, 1.136, 12.068], [0.329, 3.596, 10.813], [6.264, 4.364, 6.274], [5.12, 2.584, 11.424], [10.189, 0.03, 9.841], [10.574, 5.134, 10.275], [4.898, 4.13, 8.946], [9.582, 2.502, 11.129], [6.743, 2.852, 5.824], [3.355, 4.049, 6.407], [1.082, 3.716, 12.192], [0.94, 9.397, 7.657], [4.732, 4.597, 5.718], [8.635, 9.6, 5.806], [7.53, 8.72, 9.685], [5.717, 9.209, 22.858], [7.627, 6.442, 16.137], [1.866, 2.162, 17.05], [8.276, 3.892, 16.554], [2.345, 3.768, 17.879], [8.486, 0.463, 24.618], [3.188, 9.207, 22.652], [1.946, 2.209, 24.24], [8.486, 7.465, 24.63], [3.809, 4.415, 16.59], [8.486, 3.958, 24.624], [6.043, 3.963, 24.666], [6.643, -0.003, 17.15], [6.042, 7.457, 24.669], [5.721, 2.211, 22.853], [7.297, 6.341, 20.375], [4.787, 0.613, 20.836], [6.566, 3.85, 18.895], [11.346, 6.086, 19.873], [3.071, 10.034, 17.343], [7.191, 2.21, 24.247], [10.964, 9.209, 22.861], [11.151, 6.873, 17.98], [10.346, 2.936, 14.39], [3.471, 0.211, 19.196], [6.044, 0.462, 24.669], [8.437, 5.718, 22.669], [7.19, 9.209, 24.25], [9.854, 7.674, 21.089], [4.695, 7.27, 21.008], [10.739, 2.146, 20.443], [1.941, 5.71, 24.243], [2.357, 5.149, 20.735], [3.891, 8.081, 17.86], [1.664, 0.647, 19.964], [4.603, 7.46, 23.138], [7.185, 5.71, 24.25], [9.831, 3.989, 21.021], [4.069, 2.184, 18.768], [9.85, 7.461, 23.151], [1.809, 3.424, 19.962], [8.436, 9.211, 22.665], [8.083, 2.432, 17.885], [5.72, 5.712, 22.85], [11.298, 3.963, 24.671], [3.379, 5.428, 19.174], [3.239, 7.463, 24.616], [2.743, 8.763, 19.648], [10.966, 5.713, 22.857], [9.182, 5.889, 20.485], [5.504, 2.359, 20.052], [0.82, 4.931, 17.162], [4.606, 3.961, 23.135], [3.735, 9.745, 13.858], [5.518, 5.014, 14.464], [3.193, 2.212, 22.652], [4.695, 4.054, 20.993], [3.239, 3.957, 24.609], [5.453, 5.803, 20.05], [4.608, 0.46, 23.135], [9.854, 3.962, 23.15], [11.299, 0.461, 24.669], [10.968, 2.213, 22.857], [1.944, 9.207, 24.242], [10.701, 8.779, 18.746], [9.856, 0.461, 23.147], [3.239, 0.458, 24.606], [6.949, 1.172, 19.073], [11.364, 9.267, 20.481], [3.19, 5.716, 22.656], [11.297, 7.458, 24.674], [8.441, 2.216, 22.663], [9.924, 7.478, 16.4], [5.924, 10.021, 15.317], [2.304, 7.2, 17.042], [9.983, 0.316, 21.034], [9.733, 5.081, 15.224], [7.854, 1.786, 13.853], [5.258, 9.621, 18.4], [7.772, 8.779, 17.53], [0.942, 6.06, 14.335], [3.613, 5.751, 12.536], [3.513, 2.472, 11.548], [10.98, -0.04, 16.627], [3.87, 1.65, 15.466], [2.431, 3.599, 14.365], [7.136, 9.148, 20.41], [9.838, 2.246, 18.765], [6.232, 2.049, 16.615], [3.039, 5.754, 14.698], [6.094, 4.819, 16.745], [3.201, 0.302, 11.868]]}, "run_times": ["melt and quench of 2 cells with the learned potential PET-MAD, 64 runs (164 atoms): 2,146 to 8,077 s each on 4 vCPUs (AMD EPYC, Intel Xeon).", "r²SCAN relaxation, 128 runs (164 atoms): 296 to 2,464 s each on 16 vCPUs (AMD EPYC, Intel Xeon).", "HSE06 single point, 4 runs (164 atoms): 992 to 1,272 s each on 16 vCPUs (Intel Xeon)."]}